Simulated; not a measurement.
{"formula": "K3HoSi2O7", "space_group": "P6_3/mcm", "property": "band gap under pressure", "method": {"name": "r²SCAN, from cells of slightly less and more volume with the shape and atoms relaxed, at 0 K", "program": "our DFT code", "known_error": "In our tests of r²SCAN on nine mostly stiff crystals without moments, the gap's dE/d ln V was on average 1.0 eV from the measured one and its dE/dP 7 meV per GPa, though a soft crystal's error per GPa can be many times that; none of those tests used our PAW files with 4f in the core."}, "notes": ["With 4f held in the core, the band edges are those of the other electrons, and the real crystal may have a 4f level between them.", "The remaining notes are on the crystal's structure and ground state.", "Ho is calculated as trivalent, with its 4f electrons held in the core, so their moment and levels are left out. Its PAW file is pslibrary's, regenerated with an added f projector that was set by agreement with VASP.", "The gap in r²SCAN is usually too narrow, but the 4f levels that are left out, above all Pr's and Tb's, can really lie inside a wide gap, and make the real one narrower still."], "values": {"gap_slope_with_pressure_meV_per_GPa": 27.7, "gap_slope_with_log_volume_eV": -2.72, "least_direct_gap_slope_with_log_volume_eV": -2.72, "hydrostatic_bulk_modulus_GPa": 98.3}, "structure": {"cell": {"a": 9.828, "c": 14.315}, "sites": [["K", "2b", 0, 0, 0], ["K", "4c", "1/3", "2/3", 0.25], ["K", "12k", 0.3319, 0, 0.0905], ["Ho", "2a", 0, 0, 0.25], ["Ho", "4d", "1/3", "2/3", 0], ["Si", "12k", 0.3419, 0, 0.6428], ["O", "6g", 0.5914, 0, 0.25], ["O", "12k", 0.1771, 0, 0.648], ["O", "24l", 0.1558, 0.4777, 0.5914]], "relaxed_in": "r²SCAN", "starting_structure": "a measured one from the Crystallography Open Database"}, "ground_state": {"method": "r²SCAN", "program": "our DFT code", "energy_above_hull_meV_per_atom": 0, "band_gap_eV": 4.31, "magnetic_order_without_4f_moments": "none"}, "notes_on_the_results": {"notes": ["With 2% less and more volume (steps of 0.02 in ln V), and the shape and atoms relaxed, the pressure changes by +2.05 and −1.88 GPa, which is a bulk modulus of 98.3 GPa. Each 1% of volume changes a by 0.33% and c by 0.33%.", "The r²SCAN gap changes by +54 meV when squeezed and by −55 meV when stretched, so dE/d ln V is −2.72 eV and dE/dP is 27.7 meV per GPa.", "The gap stays direct, so the least direct gap has nearly the same slope."]}, "run_times": {"this_property": ["Our DFT code, r²SCAN relaxation in a fixed cell, 5 runs (78 atoms, 48 k-points): from 39 s (1 step) to 73 s (4 steps) on 16 vCPUs (Intel Xeon), summing to 4.9 min.", "Our DFT code, r²SCAN single point with band energies, 3 runs (78 atoms, 18 k-points, bands at 12 k-points): 18 to 47 s each on 16 vCPUs, summing to 1.8 min.", "Together these used 1.8 vCPU-hours."]}}